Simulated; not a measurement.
{"formula": "CsAu2F7", "space_group": "C2/c", "property": "band gap", "method": {"name": "HSE06, without phonons or spin–orbit coupling, but for the values that name the coupling", "program": "dft", "known_error": "In our one test on a compound with trivalent Cu, Ag or Au, the mixed-valent AgO, HSE06's gap was a few tenths of an eV narrower than the measured one, though it often overstates other metals' gaps between d levels."}, "notes": ["If this gap lies between the filled and the empty d levels of Au, excitations within that shell can absorb light far below it.", "HSE06's band edges were sought on its k-mesh, at points where the ground state's bands lie at or near their edges, and where its own levels pointed to a narrower gap. So a place that symmetry doesn't fix is usually taken from those bands, and is only rough.", "The change that spin–orbit coupling makes to the gap is from HSE06 made self-consistent with it.", "Coordinates of k are in the reciprocal axes of the conventional cell."], "structure": {"cell": {"a": 11.452, "b": 10.803, "c": 7.464, "beta": 125.14}, "sites": [["Cs", "4e", 0, 0.193, 0.25], ["Au", "8f", 0.1868, 0.3999, 0.8533], ["F", "4e", 0, 0.6805, 0.25], ["F", "8f", 0.1322, 0.0333, 0.0486], ["F", "8f", 0.1421, 0.453, 0.4478], ["F", "8f", 0.2328, 0.2509, 0.7628]], "relaxed_in": "r²SCAN", "starting_structure": "a calculated one from the Materials Project"}, "values": {"band_gap_eV": 4.01, "gap_type": "indirect", "valence_top_at": "Γ", "conduction_bottom_at": "zone-boundary point k = (0.5, 0.5, 0)", "least_direct_gap_eV": 4.05, "least_direct_gap_at": "near k = (0.5, 0, −0.09)", "band_gap_with_spin_orbit_eV": 3.91, "least_direct_gap_with_spin_orbit_eV": 3.94}, "ground_state": {"method": "r²SCAN", "program": "dft", "energy_above_hull_meV_per_atom": 0, "band_gap_eV": 2.4, "band_gap_with_spin_orbit_eV": 2.27, "magnetic_order": "none"}, "notes_on_the_results": {"notes": ["In hindsight, the test on AgO probably shows no error of HSE06's."]}, "run_times": {"this_property": ["HSE06 single point with band energies, 2 runs (20 atoms): 25 s (12 k-points, bands at 2 k-points) and 42 s (3×3×3 k-mesh, bands at 9 k-points) on 16 vCPUs (AMD EPYC).", "HSE06+SOC single point with band energies (20 atoms, 12 k-points, bands at 2 k-points): 2.1 min on 32 vCPUs (AMD EPYC).", "Together these used 84 vCPU-minutes."]}}